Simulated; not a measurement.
{"formula": "Sc3S2", "space_group": "R-3m", "property": "Bader charges", "method": {"name": "r²SCAN, with Bader's analysis of the density", "program": "our DFT code", "known_error": "In our tests on over 100 crystals, our DFT code's and VASP's mean charges of an element differed by 0.01 e in the median, and by about 0.3 e at most, in perchlorates, where our DFT code's match a calculation with all the electrons."}, "notes": ["Sites are numbered by element in the order of the structure's list, and are given only where an element's atoms differ by 0.05 e or more.", "A range is over the atoms of one site, which the magnetic order or its distortion makes unlike.", "A Bader charge is not an oxidation state: in a salt it's usually smaller, and in an alloy it also counts how the atoms share the space.", "Our own script averages the atoms' charges, and gives any maximum of the density on a bond between two like atoms of a non-metal or metalloid to those atoms.", "Electrons between the atoms, as in an electride, count as an atom's unless the density has a maximum there."], "caution": "The crystal's structure or ground state is in some doubt; see the notes after the results.", "structure": {"cell": {"a": 3.587, "c": 26.326}, "sites": [["Sc", "3a", 0, 0, 0], ["Sc", "6c", 0, 0, 0.2157], ["S", "6c", 0, 0, 0.392]], "relaxed_in": "r²SCAN", "starting_structure": "a calculated one from the Alexandria database"}, "values": {"mean_charges_e": {"Sc": 1.09, "S": -1.63}, "charges_of_unlike_sites_e": {"Sc1": 1.64, "Sc2": {"from": 0.68, "to": 0.94}}, "mean_basin_volumes_Å3": {"Sc": 16.3, "S": 24.4}}, "ground_state": {"method": "r²SCAN", "program": "our DFT code", "energy_above_hull_meV_per_atom": 8, "magnetic_order": "ferromagnetic"}, "notes_on_the_results": {"notes": ["The remaining notes are on the crystal's structure and ground state.", "DFT often gives a metal weak moments that the real one lacks, so this one's may not be real."]}, "run_times": {"this_property": ["Our DFT code, r²SCAN single point with Bader charges (10 atoms, 484 k-points, spin-polarised): 2.4 min on 16 vCPUs (AMD EPYC)."]}}